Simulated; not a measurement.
{"formula": "KTl3U2Te6", "space_group": "C2/m", "property": "relaxed structure and formation energy", "method": {"name": "r²SCAN+rVV10", "program": "dft", "known_error": "On compounds of Pa to Cm in our tests, with or without rVV10, it missed over 50 measured formation enthalpies by 0.07 to 0.08 eV per atom and 147 volumes by 2.2% on average. Its competing phases and elements may have used any of our builds. Put on one zero, their energies agreed within 0.13 meV per atom in nine of ten, but about one magnetic run in fifty ended in another state."}, "notes": ["A learned potential took the relaxation's first steps, and DFT finished it. No distortion of lower symmetry was looked for, except any that an order of spins or orbitals brings, so the crystal may be unstable against one.", "The hull is built from a list of measured and predicted phases of these elements, in the same method. Most of those were relaxed by a learned potential and then loosely by DFT, which in a few left the potential's cell as it was.", "In our tests the cohesive energies of Th to Cm missed by up to 1 eV per atom.", "Without spin–orbit coupling, which lowers free atoms of Tl, Pb, Bi and Po, the cohesive energy is too high.", "A label such as Tl1 counts that element's sites, in the structure's order.", "The formation energy is relative to bcc K, hcp Tl, α-U and trigonal Te.", "Our list of phases has no other structure of this formula, so none was compared.", "A partly filled 5f shell has several states in r²SCAN, and a calculation can end in one that is up to 0.1 eV per atom above the lowest, with another gap and another ranking of the magnetic orders.", "The moments on uranium are the spins alone, without the orbital moment, which opposes the spin and is usually as large or larger. The real moments on uranium, and their order, may be quite different, or they may vanish.", "Uranium has no stable isotope, so this crystal is radioactive.", "r²SCAN+rVV10 can choose the wrong magnetic order, or give one to a crystal that really has none."], "caution": "Some of these results are doubtful; see the notes after them.", "values": {"formation_energy_eV_per_atom": -0.792, "energy_above_hull_meV_per_atom": 39, "cohesive_energy_eV_per_atom": 3.71, "band_gap_eV": 0.45, "gap_is_direct": false, "least_direct_gap_eV": 0.6, "density_g_per_cm3": 7.22, "volume_Å3_per_atom": 36.29, "magnetic_order": "antiferromagnetic", "kind_of_order_is_decided_in_this_method": true, "net_moment_μB_per_formula_unit": 0.0, "dimensions_of_bonding": 3, "is_polar": false, "nearest_neighbours_Å": {"U–Te": 2.91, "Tl–Te": 3.31, "K–Te": 3.38}, "neighbours": {"K": "6 Te (4 at 3.38 and 2 at 3.52 Å) [KTe₆ octahedron, angles 80 to 100°]", "Tl1": "6 Te (4 at 3.31 and 2 at 3.47 Å) [TlTe₆ octahedron, angles 77 to 103°]", "Tl2": "6 Te at 3.34 to 3.56 Å [TlTe₆ octahedron, angles 79 to 98°]", "U": "6 Te (1 at 2.91, 3 at 3.10 and 2 at 3.18 Å) [UTe₆ octahedron, angles 86 to 95°]", "Te1": "3 U (1 at 3.10 and 2 at 3.18 Å) and 3 Tl (1 at 3.47 and 2 at 3.55 Å)", "Te2": "2 U at 3.10 Å, 3 Tl (1 at 3.34 and 2 at 3.50 Å) and 1 K at 3.52 Å", "Te3": "1 U at 2.91 Å, 3 Tl (2 at 3.31 and 1 at 3.56 Å) and 2 K at 3.38 Å"}, "lowest_mixture_of_other_formulas": [{"formula": "Tl2UTe3", "space_group": "C2/m", "share_of_atoms": 0.75, "formation_energy_eV_per_atom": -0.7, "structure_is_from": "Alexandria"}, {"formula": "K2UTe3", "space_group": "C2/m", "share_of_atoms": 0.25, "formation_energy_eV_per_atom": -1.228, "structure_is_from": "the Materials Project"}], "energy_above_that_mixture_meV_per_atom": 39}, "structure": {"cell": {"a": 20.582, "b": 4.543, "c": 9.655, "beta": 105.3}, "sites": [["K", "2a", 0, 0, 0], ["Tl", "2c", 0, 0, 0.5], ["Tl", "4i", 0.3444, 0, 0.1691], ["U", "4i", 0.3298, 0, 0.6712], ["Te", "4i", 0.1738, 0, 0.5606], ["Te", "4i", 0.1773, 0, 0.1153], ["Te", "4i", 0.4761, 0, 0.7317]], "relaxed_in": "r²SCAN+rVV10", "before_relaxation": {"source": "a calculated one from the Alexandria database", "space_group": "C2/m", "cell": {"a": 20.9, "b": 4.519, "c": 9.826, "beta": 105.51}, "sites": [["K", "2a", 0, 0, 0], ["Tl", "2c", 0, 0, 0.5], ["Tl", "4i", 0.3435, 0, 0.168], ["U", "4i", 0.3291, 0, 0.6665], ["Te", "4i", 0.1745, 0, 0.5567], ["Te", "4i", 0.1777, 0, 0.123], ["Te", "4i", 0.4737, 0, 0.7294]]}}, "notes_on_the_results": {"notes": ["Through its 6 Te, Tl1 shares edges with 6 Tl and 4 U, and corners with 2 U. Through its 6 Te, Tl2 shares edges with 6 Tl and 4 U, and corners with 5 U. Through its 6 Te, U shares edges with 6 Tl and 4 U, and corners with 6 Tl. That count leaves out K.", "The band gap is indirect, from the zone-boundary point k = (1, 0, −0.5) to a point near k = (0.03, 0.44, −0.07). The least direct gap lies at the zone-boundary point k = (0, 0, 0.5). The calculation leaves out spin–orbit coupling, which may narrow or close its gap. In our tests on 202 insulators with thallium, it took 0.15 eV off the gap in the median, and up to 1.0. Here k is in the reciprocal axes of the conventional cell.", "Its bands and formation energy have no values with spin–orbit coupling, since the further runs for that didn't find the crystal's gap again, even without the coupling. In r²SCAN+rVV10 their gaps are 0.25 eV with it and none without it, on their own k-mesh.", "In r²SCAN+rVV10, a gap as narrow as this crystal's is often half the real one, or less."]}, "run_times": {"relaxation_and_ground_state": ["The learned potential PET-OMat, first guess at the structure, which DFT may not use (12 atoms): 7 s on 4 vCPUs (Intel Xeon).", "r²SCAN+rVV10 single point (12 atoms, 24 k-points, spin-polarised): 7.1 min on 4 vCPUs (Intel Xeon).", "r²SCAN+rVV10 single point, 8 runs (spin-polarised): from 46 s (12 atoms, 96 k-points, light settings) to 3.9 min (24 atoms, 54 k-points, light settings) on 16 vCPUs, summing to 18 min.", "r²SCAN+rVV10 relaxation, 5 runs (12 atoms, spin-polarised): from 4.3 min (96 k-points, 4 steps) to 19 min (60 k-points, 8 steps) on 16 vCPUs (Intel Xeon), summing to 43 min.", "r²SCAN+rVV10 single point, 7 runs (light settings): from 9 s (12 atoms, 96 k-points) to 3.3 min (24 atoms, 60 k-points, spin-polarised) on 16 vCPUs (Intel Xeon), summing to 9.6 min.", "r²SCAN+rVV10 single point with band energies, 3 runs (12 atoms, spin-polarised): from 49 s (36 k-points, bands at 13 k-points) to 74 s (96 k-points, bands at 39 k-points) on 16 vCPUs (Intel Xeon), summing to 3.1 min.", "r²SCAN+rVV10+SOC single point with band energies, 2 runs (12 atoms, 36 k-points): 1.9 min (bands at 13 k-points) and 2.2 min (with a search for the band edges over many further k-points) on 16 vCPUs.", "Together these used 21 vCPU-hours."]}}